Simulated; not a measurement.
{"formula": "Cs3Zr2P5S18", "space_group": "Cc", "property": "band gap", "method": {"name": "HSE06, without phonons or spin–orbit coupling, but for the values that name the coupling", "program": "dft", "known_error": "In our tests on 150 semiconductors to which it gave 1 to 4 eV, HSE06 missed the measured gap by 0.3 eV on average, and was up to about 1 eV too narrow in ionic ones."}, "notes": ["Coordinates of k are in the reciprocal axes of the conventional cell."], "values": {"band_gap_eV": 2.91, "gap_type": "indirect, but nearly direct", "valence_top_at": "zone-boundary point k = (0, 1, 0)", "conduction_bottom_at": "zone-boundary point k = (0.5, 0.5, −0.5)", "least_direct_gap_eV": 2.93, "least_direct_gap_at": "zone-boundary point k = (0.5, 0.5, −0.5)", "band_gap_with_spin_orbit_eV": 2.91}, "structure": {"cell": {"a": 9.337, "b": 9.934, "c": 34.021, "beta": 94.42}, "sites": [["Cs", "4a", 0, 0.0974, 0], ["Cs", "4a", 0.0093, 0.3961, 0.205], ["Cs", "4a", 0.4231, 0.1349, 0.891], ["Zr", "4a", 0.0641, 0.0829, 0.7909], ["Zr", "4a", 0.4548, 0.2948, 0.0997], ["P", "4a", 0.0303, 0.2432, 0.8752], ["P", "4a", 0.0373, 0.1453, 0.6948], ["P", "4a", 0.0937, 0.2769, 0.5152], ["P", "4a", 0.1607, 0.4667, 0.0806], ["P", "4a", 0.2401, 0.1945, 0.3104], ["S", "4a", 0.0232, 0.1841, 0.3052], ["S", "4a", 0.0355, 0.0413, 0.8666], ["S", "4a", 0.1058, 0.3193, 0.9259], ["S", "4a", 0.1192, 0.3146, 0.8266], ["S", "4a", 0.1317, 0.4918, 0.5191], ["S", "4a", 0.1495, 0.2533, 0.7383], ["S", "4a", 0.158, 0.1092, 0.6485], ["S", "4a", 0.1636, 0.2648, 0.0869], ["S", "4a", 0.1631, 0.2252, 0.4641], ["S", "4a", 0.1917, 0.1822, 0.5629], ["S", "4a", 0.2946, 0.3592, 0.2798], ["S", "4a", 0.3025, 0.2075, 0.3715], ["S", "4a", 0.3202, 0.0172, 0.291], ["S", "4a", 0.3576, 0.4617, 0.6004], ["S", "4a", 0.3622, 0.2535, 0.1708], ["S", "4a", 0.3828, 0.2475, 0.0242], ["S", "4a", 0.4858, 0.4722, 0.7227], ["S", "4a", 0.4959, 0.0384, 0.11]], "relaxed_in": "r²SCAN+rVV10", "starting_structure": "a measured one from the Crystallography Open Database"}, "ground_state": {"method": "r²SCAN+rVV10", "program": "dft", "energy_above_hull_meV_per_atom": 0, "band_gap_eV": 2.22, "magnetic_order": "none"}, "notes_on_the_results": {"notes": ["Spin–orbit coupling doesn't change the gap in r²SCAN on this structure, and so is taken not to change HSE06's."]}, "run_times": {"this_property": ["HSE06 single point with band energies (56 atoms, 9 k-points, bands at 5 k-points): 1.7 min on 32 vCPUs (AMD EPYC).", "r²SCAN single point, 2 runs (56 atoms): 15 s (15 k-points) and 27 s (32 k-points) on 16 vCPUs (AMD EPYC).", "r²SCAN single point with band energies, 2 runs (56 atoms, 15 k-points, bands at 26 k-points): 50 to 56 s each on 16 vCPUs (AMD EPYC).", "r²SCAN+SOC single point with band energies (56 atoms, 15 k-points, with a search for the band edges over many further k-points): 9.5 min on 16 vCPUs (AMD EPYC).", "Together these used 4.1 vCPU-hours.", "Of these, the runs added for a study of the band edges with spin–orbit coupling (methods run: r²SCAN, r²SCAN+SOC) used 3.2 vCPU-hours.", "A calculation may also rest on runs that weren't added for it."]}}